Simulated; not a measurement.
{"formula": "FeRu5", "space_group": "Amm2", "property": "orbital make-up of the electronic states", "method": {"name": "r²SCAN, with Löwdin's projections of the states", "program": "our DFT code", "known_error": "In our tests on 61 crystals, our DFT code and VASP agreed within 0.05 eV on a centre and 1 point on a share nine times in ten, but another choice of orbitals often changes a share by 10 to 60% of itself, and typically moves a centre by 0.1 eV, or by 0.3 for an early metal's d and 0.7 for a metal's p."}, "notes": ["Our DFT code projects the states on free atoms' orbitals, made orthogonal by Löwdin's method, and our own script averages over energy, so counts and shares are approximate.", "A shell's centre is the mean energy of the middle 80% of its filled states, over all its element's atoms, and its marks are the means around their 10% and 90% points. Its count includes its share of the bonds, so a formally empty shell has one too.", "Energies are from the Fermi level, and states are counted down to −12 eV. A shell may have gaps between its marks, so its centre is a mean and needn't be a level. Weight in a distant band can pull a mark far out, and the centre too.", "Densities of states are of both spins, and are converged to about 5%, except beside narrow peaks and in dips. Those at the Fermi level are averaged over about 0.1 eV, so beside a steep edge they take in its tail.", "The rest of the states lies in shells that aren't named, such as most elements' outer s, or in no orbital, as between the atoms. Most metals' empty p shells aren't projected on, so their neighbours' counts and shares take in part of that weight.", "The remaining notes are on the crystal's structure and ground state.", "r²SCAN puts the magnetic metals Cr, Fe and Co too low in energy beside many of their compounds, so one that has been made can seem unstable, most of all where that element is among its competing phases.", "r²SCAN can give a metal moments that are too large, or that the real one lacks, and can choose the wrong order."], "values": {"filled_shells": {"Fe 3d": {"electrons_per_atom": 6.6, "centre_eV": -3.17, "lower_mark_eV": -5.2, "upper_mark_eV": -0.9}, "Ru 4d": {"electrons_per_atom": 7.2, "centre_eV": -3.28, "lower_mark_eV": -5.7, "upper_mark_eV": -0.9}}, "states_at_the_fermi_level_per_eV_per_atom": 0.74, "mean_states_per_eV_per_atom_in_ranges_from_the_fermi_level": {"−1.5 to 0 eV": 0.97, "−0.3 to 0 eV": 0.65, "0 to 0.3 eV": 0.88, "0 to 1.5 eV": 1.17}, "shares_at_the_fermi_level_percent": {"Ru 4d": 79, "Fe 3d": 13, "the rest": 7}, "states_at_the_fermi_level_per_eV_per_atom_of_its_element": {"Fe 3d": 0.6, "Ru 4d": 0.7}}, "structure": {"cell": {"a": 4.244, "b": 2.705, "c": 13.862}, "sites": [["Fe", "2a", 0, 0, 0], ["Ru", "2a", 0, 0, 0.3355], ["Ru", "2a", 0, 0, 0.6671], ["Ru", "2b", 0.5, 0, 0.1117], ["Ru", "2b", 0.5, 0, 0.448], ["Ru", "2b", 0.5, 0, 0.78]], "relaxed_in": "r²SCAN", "starting_structure": "a calculated one from the Alexandria database"}, "ground_state": {"method": "r²SCAN", "program": "our DFT code", "energy_above_hull_meV_per_atom": 52, "magnetic_order": "antiferromagnetic"}, "notes_on_the_results": {"notes": ["Within 1.5 eV of the Fermi level the density of states, per eV and atom and averaged over about 0.1 eV, is highest (1.75) at the upper end of that range. Within 1.5 eV of the Fermi level it is lowest (0.64) at −0.20 eV."]}, "run_times": {"this_property": ["Our DFT code, r²SCAN single point with density of states (12 atoms, 315 k-points, 2,080-point k-mesh for the density of states, spin-polarised): 3.3 min on 16 vCPUs (AMD EPYC)."]}}